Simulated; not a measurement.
{"material": "amorphous Zr₀.₆Al₀.₄O₁.₈ on monolayer MoS₂", "family": "amorphous insulators on monolayer channels", "design": {"channel": "MoS2", "host": "Zr", "guest": "Al", "share": 0.4, "nitrogen": 0}, "what": "one periodic stack of amorphous Zr₀.₆Al₀.₄O₁.₈ and monolayer MoS₂, with two interfaces", "formula": "Al16Mo12Zr24H8O76S24", "method": "A stack is periodic, with one perfect trigonal prismatic sheet of 12 formula units between the two faces of a film of the insulator. The film was melted and quenched alone by the learned potential PET-MAD, with every mass set to 25 u, and four hydrogens on each face, which extra anions balance (two H₂O in an oxide). Restraints kept it within 21 Å, the anions apart, and each hydrogen on an anion near its face. That potential, with D3's dispersion, laid the sheet on the film and set the stack's height. Then r²SCAN+rVV10 relaxed its atoms for up to about eight steps at Γ, and r²SCAN at one other k-point lined up the sheet and the film's middle by the potentials at their atoms. The insulator's edges are medians over 6 cells of the glass alone, which PET-MAD quenched and r²SCAN relaxed. They are from PBE0 with 1/ε∞ of exact exchange, in one snapshot of PET-MAD's zero-point and 300 K vibrations. The sheet is cut from the 2H crystal, as r²SCAN+rVV10 relaxes that. Its edges are the free sheet's in HSE06, each moved as spin–orbit coupling moves r²SCAN's. The code is our DFT code, but for the crystal, the spin–orbit shifts and the glass's ε∞, which are VASP's.", "check_against_measurements": {"summary": "This method failed its check, against 20 barriers for holes by photoemission on MoS₂ and WS₂ of one or more layers. A change of insulator was 1.31 eV off (root mean square), where 0.5 was allowed and predicting no change gives 1.28. The values were 1.0 eV off, and the worst, one each of TiO₂ and ZnO, 2.5 eV. Three changes of channel on silica were 0.95 eV off, against 0.57. Six conduction edges by internal photoemission were from 0.4 eV too low to 1.4 eV too high. These figures are from before hydrogen was tethered to the anions in the melt. The channel's gap, which the barrier for electrons subtracts, is unchecked, as are the density, the permittivity and the bonds.", "properties": {}}, "caveats": ["The barriers rest on the dipoles of the film's faces, which the potential and the assumed amount of hydrogen set, and the standard errors leave that out. The potential feels no long-range field, and nothing keeps a film unpolarised. So a stack's barriers are for the film's middle, between faces whose own can differ by 2 eV. An insulator that is grown on a sheet may meet it quite differently, and its screening of the sheet's gap isn't included.", "A stack has a gap if r²SCAN gives it over 0.3 eV at its one k-point. The others are averaged in, and the mean is unsound if they are the majority.", "By our own rule, a cell is partly crystallised if its cations' strongest Bragg peak is over half a perfect crystal's. Glassy ones have 0.15 to 0.4 of it, and some lie between.", "The hybrid's gaps of these glasses can miss those of real films by about 2 eV either way. Silica's is 9.9 eV against a measured 8.9 (Afanas'ev and Stesmans, 2000).", "The quick quench leaves defects in some films, such as molecules of water, or silicon with under four anions."], "against_photoemission": "This very pair wasn't compared. In the check's ZrO₂ on monolayer MoS₂, the barrier for holes is 1.51 eV below one group's measured value. In the check's ZrO₂ on multilayer MoS₂, the barrier for holes is 0.23 eV above one group's measured value. Those two groups' measurements conflict by about 1.7 eV, once the calculated change with thickness is allowed for. This design may miss by another amount.", "this_stack": {"electron_barrier_ev": 2.018, "hole_barrier_ev": 1.972, "r2scan_gap_at_one_k_point_ev": 2.111}, "mean_of_all_stacks": {"electron_barrier_ev": 2.16, "hole_barrier_ev": 1.831, "percent_with_a_gap": 100.0}, "partly_crystallised": false, "strongest_bragg_peak_of_the_cations": 0.211, "closest_pair_across_without_hydrogen": {"atoms": "S–O", "angstrom": 2.97}, "hydrogens_on_no_anion": 0, "oxygens_with_two_or_more_hydrogens": 2, "quench_ps": 14.1, "structure_from_learned_potential": {"lattice_angstrom": [[11.0, 0.0, 0.0], [-5.5, 9.526, 0.0], [0.0, 0.0, 23.339]], "sites_fractional": [["Mo", 0.1617, 0.638, 0.0677], ["S", 0.8277, 0.3057, 0.0009], ["S", 0.8291, 0.3062, 0.1342], ["Mo", 0.328, 0.9706, 0.0681], ["S", 0.9951, 0.6382, 0.001], ["S", 0.9953, 0.6372, 0.1341], ["Mo", 0.1608, 0.1391, 0.0671], ["S", 0.8279, 0.8053, 0.0014], ["S", 0.8271, 0.8057, 0.1339], ["Mo", 0.3278, 0.4734, 0.0668], ["S", 0.9943, 0.1389, 0.0007], ["S", 0.9954, 0.1405, 0.1341], ["Mo", 0.4946, 0.8047, 0.0682], ["S", 0.1612, 0.4728, 0.0004], ["S", 0.1614, 0.4719, 0.134], ["Mo", 0.4947, 0.3054, 0.0672], ["S", 0.1612, 0.9708, 0.0012], ["S", 0.1607, 0.9723, 0.1339], ["Mo", 0.6603, 0.6381, 0.0677], ["S", 0.328, 0.3054, 0.0004], ["S", 0.3274, 0.3076, 0.1329], ["Mo", 0.8278, 0.9727, 0.0678], ["S", 0.4954, 0.64, 0.0009], ["S", 0.4939, 0.638, 0.1343], ["Mo", 0.6618, 0.1382, 0.0678], ["S", 0.3285, 0.8049, 0.0013], ["S", 0.3279, 0.8046, 0.135], ["Mo", 0.8285, 0.4722, 0.0676], ["S", 0.4932, 0.1358, 0.0019], ["S", 0.4958, 0.1398, 0.1336], ["Mo", 0.9942, 0.8036, 0.0677], ["S", 0.6619, 0.4727, 0.0011], ["S", 0.6614, 0.472, 0.1341], ["Mo", 0.9952, 0.3064, 0.0672], ["S", 0.6607, 0.971, 0.0015], ["S", 0.6613, 0.9722, 0.1348], ["Zr", 0.426, 0.3953, 0.5283], ["O", 0.578, 0.271, 0.6734], ["O", 0.9542, 0.6926, 0.4712], ["Al", 0.119, 0.7559, 0.5101], ["Zr", 0.9563, 0.0674, 0.3266], ["Zr", 0.7158, 0.2508, 0.7232], ["Al", 0.204, 0.1942, 0.6993], ["O", 0.9523, 0.7559, 0.2489], ["Zr", 0.1527, 0.9046, 0.7015], ["Zr", 0.8665, 0.2679, 0.5682], ["O", 0.4552, 0.9997, 0.6792], ["Zr", 0.5874, 0.9645, 0.6347], ["O", 0.2016, 0.7691, 0.6634], ["O", 0.489, 0.0324, 0.5733], ["O", 0.0621, 0.4139, 0.3742], ["O", 0.5431, 0.1553, 0.4658], ["Zr", 0.3782, 0.4448, 0.7642], ["O", 0.3498, 0.1708, 0.2382], ["Zr", 0.8029, 0.7257, 0.4184], ["O", 0.1691, 0.3102, 0.7441], ["O", 0.9061, 0.8742, 0.3585], ["O", 0.5321, 0.8852, 0.7712], ["O", 0.9022, 0.2175, 0.7204], ["O", 0.031, 0.034, 0.6885], ["Zr", 0.3732, 0.1444, 0.8201], ["O", 0.2532, 0.9263, 0.5048], ["O", 0.5648, 0.0844, 0.3636], ["Zr", 0.0992, 0.8712, 0.3242], ["O", 0.7314, 0.928, 0.6814], ["Zr", 0.5666, 0.4479, 0.6546], ["O", 0.1743, 0.9612, 0.4], ["O", 0.4638, 0.7497, 0.6663], ["Zr", 0.8445, 0.6306, 0.5637], ["O", 0.9106, 0.8483, 0.5747], ["O", 0.2433, 0.0589, 0.6314], ["O", 0.5705, 0.1514, 0.7844], ["Zr", 0.9502, 0.2562, 0.4338], ["O", 0.6989, 0.5075, 0.4049], ["O", 0.1173, 0.2705, 0.2966], ["O", 0.6026, 0.8275, 0.5704], ["O", 0.893, 0.0752, 0.5663], ["O", 0.4878, 0.8033, 0.3254], ["O", 0.2673, 0.6089, 0.5833], ["O", 0.1949, 0.015, 0.8553], ["O", 0.3772, 0.3375, 0.6921], ["Al", 0.1983, 0.4486, 0.3206], ["Al", 0.3077, 0.7472, 0.3081], ["Zr", 0.2354, 0.1437, 0.4326], ["O", 0.3839, 0.952, 0.858], ["O", 0.2648, 0.0978, 0.7441], ["Zr", 0.4808, 0.1546, 0.3032], ["Zr", 0.5029, 0.4438, 0.3643], ["Al", 0.4502, 0.6722, 0.598], ["O", 0.0006, 0.4108, 0.6257], ["O", 0.7924, 0.0864, 0.3784], ["O", 0.5875, 0.3549, 0.3123], ["O", 0.4106, 0.3417, 0.8248], ["Al", 0.2047, 0.5235, 0.5168], ["Zr", 0.6428, 0.9945, 0.3049], ["O", 0.2824, 0.8924, 0.2947], ["O", 0.0287, 0.7047, 0.8462], ["Al", 0.25, 0.2259, 0.2828], ["O", 0.3661, 0.5494, 0.4894], ["Al", 0.5445, 0.0007, 0.8251], ["O", 0.5809, 0.0896, 0.2521], ["O", 0.1048, 0.0394, 0.2841], ["O", 0.7287, 0.6853, 0.8179], ["O", 0.5015, 0.8991, 0.4576], ["O", 0.581, 0.5771, 0.7223], ["O", 0.7765, 0.1539, 0.4848], ["O", 0.9607, 0.7633, 0.7271], ["O", 0.6523, 0.5172, 0.5166], ["O", 0.3849, 0.4162, 0.2774], ["O", 0.5567, 0.255, 0.8881], ["Zr", 0.4289, 0.6884, 0.4135], ["O", 0.2178, 0.1956, 0.5201], ["Al", 0.7824, 0.8929, 0.5465], ["O", 0.8083, 0.4382, 0.7584], ["O", 0.1603, 0.6336, 0.4799], ["O", 0.6787, 0.0671, 0.8751], ["Al", 0.4324, 0.9906, 0.5024], ["Zr", 0.0372, 0.5765, 0.4048], ["O", 0.7719, 0.5662, 0.638], ["Zr", 0.6398, 0.7849, 0.7506], ["Al", 0.6372, 0.069, 0.431], ["O", 0.0444, 0.6657, 0.5757], ["O", 0.2309, 0.8384, 0.769], ["Zr", 0.0817, 0.0871, 0.5896], ["Al", 0.4378, 0.1249, 0.6265], ["O", 0.9793, 0.6712, 0.3507], ["Zr", 0.8789, 0.6343, 0.7889], ["O", 0.7363, 0.1718, 0.6348], ["O", 0.8585, 0.3906, 0.4283], ["O", 0.5956, 0.6638, 0.3899], ["O", 0.2222, 0.5848, 0.2759], ["Al", 0.1267, 0.6005, 0.6297], ["Zr", 0.3274, 0.7431, 0.7289], ["Al", 0.8864, 0.0447, 0.7211], ["O", 0.0672, 0.1611, 0.4112], ["O", 0.8117, 0.0079, 0.2686], ["O", 0.1742, 0.5427, 0.6993], ["Zr", 0.6826, 0.3694, 0.4687], ["O", 0.4666, 0.2831, 0.5827], ["O", 0.1345, 0.2595, 0.6353], ["O", 0.4426, 0.3345, 0.4459], ["O", 0.3366, 0.4945, 0.3727], ["O", 0.3973, 0.6304, 0.7789], ["O", 0.053, 0.3554, 0.5089], ["O", 0.3298, 0.2189, 0.3512], ["O", 0.7735, 0.8326, 0.4769], ["Al", 0.0729, 0.3526, 0.6892], ["O", 0.8151, 0.9421, 0.7826], ["Al", 0.1963, 0.8586, 0.8434], ["O", 0.2552, 0.6961, 0.3809], ["O", 0.4792, 0.5317, 0.5971], ["O", 0.8004, 0.4009, 0.5414], ["H", 0.4356, 0.4483, 0.2419], ["H", 0.2919, 0.086, 0.2168], ["H", 0.8924, 0.6558, 0.2525], ["H", 0.9174, 0.7887, 0.2178], ["H", 0.6271, 0.2259, 0.8901], ["H", 0.7791, 0.7687, 0.8414], ["H", 0.7656, 0.071, 0.8657], ["H", 0.6028, 0.3552, 0.8831]]}, "structure_after_r2scan": {"lattice_angstrom": [[11.0, 0.0, 0.0], [-5.5, 9.526, 0.0], [0.0, 0.0, 23.339]], "sites_fractional": [["Mo", 0.0998, 0.5932, 0.063], ["S", 0.7668, 0.2609, 0.9963], ["S", 0.767, 0.2595, 0.1299], ["Mo", 0.2661, 0.9259, 0.0625], ["S", 0.9325, 0.5929, 0.9962], ["S", 0.9332, 0.5927, 0.13], ["Mo", 0.0994, 0.0937, 0.0618], ["S", 0.7663, 0.7599, 0.9964], ["S", 0.7675, 0.7614, 0.1305], ["Mo", 0.2664, 0.4274, 0.0625], ["S", 0.9322, 0.0932, 0.9953], ["S", 0.9344, 0.0946, 0.1294], ["Mo", 0.4332, 0.7603, 0.0633], ["S", 0.1001, 0.4275, 0.9956], ["S", 0.0999, 0.4265, 0.1298], ["Mo", 0.4325, 0.2596, 0.0628], ["S", 0.099, 0.9255, 0.9954], ["S", 0.101, 0.9289, 0.1292], ["Mo", 0.5998, 0.5941, 0.0638], ["S", 0.267, 0.2607, 0.9951], ["S", 0.2648, 0.2605, 0.1288], ["Mo", 0.7667, 0.9273, 0.063], ["S", 0.4344, 0.5946, 0.9962], ["S", 0.432, 0.5931, 0.1303], ["Mo", 0.6002, 0.0929, 0.0627], ["S", 0.2665, 0.7594, 0.9957], ["S", 0.2661, 0.7602, 0.1301], ["Mo", 0.7662, 0.4266, 0.0635], ["S", 0.4322, 0.0921, 0.9961], ["S", 0.4335, 0.092, 0.1287], ["Mo", 0.9333, 0.76, 0.0631], ["S", 0.6, 0.4289, 0.9971], ["S", 0.5985, 0.4256, 0.1305], ["Mo", 0.9336, 0.2605, 0.0625], ["S", 0.5993, 0.9258, 0.9961], ["S", 0.6003, 0.9271, 0.1302], ["Zr", 0.4427, 0.4074, 0.5298], ["O", 0.5959, 0.2834, 0.6746], ["O", 0.9706, 0.705, 0.4738], ["Al", 0.1361, 0.7692, 0.5125], ["Zr", 0.9727, 0.0837, 0.3273], ["Zr", 0.7357, 0.2642, 0.7242], ["Al", 0.2235, 0.2074, 0.7009], ["O", 0.9672, 0.7645, 0.2505], ["Zr", 0.1713, 0.9181, 0.7033], ["Zr", 0.8858, 0.2831, 0.5702], ["O", 0.4756, 0.0123, 0.6802], ["Zr", 0.6073, 0.9771, 0.6353], ["O", 0.222, 0.7838, 0.6648], ["O", 0.5074, 0.044, 0.5743], ["O", 0.0779, 0.4283, 0.3759], ["O", 0.5598, 0.1681, 0.4671], ["Zr", 0.3969, 0.4583, 0.7664], ["O", 0.367, 0.1884, 0.2386], ["Zr", 0.822, 0.7382, 0.418], ["O", 0.1879, 0.3226, 0.746], ["O", 0.9205, 0.89, 0.3584], ["O", 0.5517, 0.8988, 0.7707], ["O", 0.9218, 0.2316, 0.7217], ["O", 0.05, 0.0472, 0.6901], ["Zr", 0.3942, 0.1565, 0.8215], ["O", 0.271, 0.9385, 0.5062], ["O", 0.581, 0.099, 0.3645], ["Zr", 0.1135, 0.8859, 0.3259], ["O", 0.7521, 0.9423, 0.6824], ["Zr", 0.5844, 0.4598, 0.6561], ["O", 0.1864, 0.9742, 0.4018], ["O", 0.4848, 0.7628, 0.6671], ["Zr", 0.8617, 0.6444, 0.5645], ["O", 0.9307, 0.8645, 0.5763], ["O", 0.2623, 0.0733, 0.6333], ["O", 0.5903, 0.1634, 0.7856], ["Zr", 0.9673, 0.2708, 0.4355], ["O", 0.7138, 0.519, 0.4069], ["O", 0.1354, 0.2867, 0.2978], ["O", 0.6222, 0.8391, 0.5712], ["O", 0.9102, 0.0892, 0.5672], ["O", 0.5035, 0.8169, 0.3269], ["O", 0.286, 0.6235, 0.5845], ["O", 0.217, 0.0275, 0.8574], ["O", 0.3957, 0.3516, 0.6939], ["Al", 0.2129, 0.4638, 0.3224], ["Al", 0.3234, 0.7621, 0.3101], ["Zr", 0.2501, 0.1574, 0.4344], ["O", 0.4039, 0.9605, 0.8588], ["O", 0.2841, 0.1104, 0.7455], ["Zr", 0.4946, 0.167, 0.3042], ["Zr", 0.5186, 0.4559, 0.3654], ["Al", 0.4685, 0.6846, 0.599], ["O", 0.0186, 0.4258, 0.6279], ["O", 0.8086, 0.1019, 0.3795], ["O", 0.6032, 0.3669, 0.3139], ["O", 0.4319, 0.3535, 0.8258], ["Al", 0.2224, 0.5371, 0.5181], ["Zr", 0.6578, 0.0088, 0.3055], ["O", 0.2978, 0.9078, 0.2976], ["O", 0.0481, 0.7175, 0.8477], ["Al", 0.267, 0.2411, 0.284], ["O", 0.3837, 0.5635, 0.4903], ["Al", 0.5645, 0.0117, 0.8257], ["O", 0.5915, 0.0997, 0.2526], ["O", 0.1216, 0.0543, 0.2853], ["O", 0.7469, 0.6996, 0.8189], ["O", 0.5202, 0.9124, 0.4582], ["O", 0.5996, 0.5895, 0.7239], ["O", 0.7933, 0.1692, 0.4861], ["O", 0.9795, 0.7767, 0.7294], ["O", 0.6688, 0.5296, 0.5183], ["O", 0.4048, 0.4309, 0.2785], ["O", 0.5733, 0.2555, 0.8913], ["Zr", 0.4474, 0.702, 0.4144], ["O", 0.2346, 0.208, 0.5217], ["Al", 0.8022, 0.9073, 0.547], ["O", 0.8274, 0.4527, 0.7582], ["O", 0.1753, 0.6457, 0.4819], ["O", 0.7003, 0.0745, 0.875], ["Al", 0.4501, 0.0032, 0.5034], ["Zr", 0.0539, 0.5916, 0.4071], ["O", 0.7886, 0.5828, 0.6389], ["Zr", 0.6591, 0.7974, 0.7512], ["Al", 0.6554, 0.0835, 0.4316], ["O", 0.0614, 0.679, 0.5781], ["O", 0.2498, 0.8517, 0.7704], ["Zr", 0.0986, 0.0989, 0.5914], ["Al", 0.4567, 0.1376, 0.6275], ["O", 0.9902, 0.6887, 0.3559], ["Zr", 0.897, 0.647, 0.791], ["O", 0.7549, 0.1852, 0.6362], ["O", 0.8762, 0.4056, 0.4299], ["O", 0.6135, 0.6775, 0.391], ["O", 0.2363, 0.6, 0.2779], ["Al", 0.146, 0.6151, 0.6315], ["Zr", 0.3484, 0.7587, 0.7297], ["Al", 0.906, 0.0588, 0.7226], ["O", 0.0837, 0.1765, 0.4119], ["O", 0.8284, 0.0267, 0.2695], ["O", 0.196, 0.5568, 0.7005], ["Zr", 0.6996, 0.3821, 0.4706], ["O", 0.4862, 0.2958, 0.5835], ["O", 0.1525, 0.2733, 0.6368], ["O", 0.4572, 0.3472, 0.4471], ["O", 0.3531, 0.5083, 0.3735], ["O", 0.4176, 0.645, 0.7798], ["O", 0.071, 0.3689, 0.5106], ["O", 0.3451, 0.2318, 0.3525], ["O", 0.7987, 0.8475, 0.4777], ["Al", 0.0933, 0.3668, 0.6907], ["O", 0.8338, 0.9555, 0.7838], ["Al", 0.2169, 0.8701, 0.8451], ["O", 0.2713, 0.7102, 0.3827], ["O", 0.4936, 0.5417, 0.5988], ["O", 0.8189, 0.415, 0.5428], ["H", 0.4594, 0.4567, 0.2438], ["H", 0.3121, 0.1041, 0.2166], ["H", 0.8968, 0.667, 0.2554], ["H", 0.9469, 0.7986, 0.2157], ["H", 0.6451, 0.2278, 0.8922], ["H", 0.7948, 0.7816, 0.8435], ["H", 0.7865, 0.0783, 0.8641], ["H", 0.6191, 0.3566, 0.8905]]}, "definitions": "The barrier for holes is the channel's valence edge less the insulator's, and that for electrons is the insulator's conduction edge less the channel's. By our own rule, the glass's valence edge passes over one filled level for every 20 anions, which in oxides usually puts it 0.2 to 0.7 eV under the highest, and with nitrogen can put it further. Its conduction edge passes over up to as many empty levels that are spread over fewer than ten atoms.", "run_times": ["r²SCAN and HSE06 on the channel in our DFT code, 2 runs (3 to 12 atoms): 8 to 30 s each on 16 vCPUs (AMD EPYC, Intel Xeon).", "melt, quench and vibrations of the glass with PET-MAD, 6 runs (112 atoms): 2,454 to 3,212 s each on 4 vCPUs (AMD EPYC).", "r²SCAN relaxation of the glass in our DFT code, 6 runs (112 atoms): 98 to 473 s each on 16 vCPUs (AMD EPYC, Intel Xeon).", "levels of the glass in our DFT code, once with HSE06 and twice with dielectric-dependent PBE0, 6 runs (112 atoms): 279 to 484 s each on 16 vCPUs (AMD EPYC, Intel Xeon).", "melt and quench of the film with PET-MAD, 16 runs (124 atoms): 737 to 2,290 s each on 4 vCPUs (AMD EPYC, Intel Xeon).", "relaxation of the sheet on the film with PET-MAD and D3, 16 runs (160 atoms): 459 to 663 s each on 4 vCPUs (AMD EPYC).", "r²SCAN+rVV10 relaxation of the stack in our DFT code, 16 runs (160 atoms): 52 to 189 s each on 16 vCPUs (AMD EPYC, Intel Xeon)."]}